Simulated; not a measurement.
{"formula": "SrLa3Rh4O12", "space_group": "Pm", "property": "relaxed structure and formation energy", "method": {"name": "r²SCAN", "program": "dft", "known_error": "On oxides and halides in our tests, it missed measured formation enthalpies by 0.07 eV per atom and volumes by 1% on average. Its competing phases and elements may have used any of our builds. Put on one zero, their energies agreed within 0.13 meV per atom in nine of ten, but about one magnetic run in fifty ended in another state."}, "notes": ["A learned potential took the relaxation's first steps, and DFT finished it. No distortion of lower symmetry was looked for, except any that an order of spins or orbitals brings, so the crystal may be unstable against one.", "The hull is built from a list of measured and predicted phases of these elements, in the same method. Most of those were relaxed by a learned potential and then loosely by DFT, which in a few left the potential's cell as it was.", "In our tests the cohesive energies of 22 transition metals missed by 0.4 eV per atom on average, and a compound carries its elements' errors in proportion.", "The states at the Fermi level are averaged over about 0.1 eV.", "A label such as La1 counts that element's sites, in the structure's order.", "The formation energy is relative to fcc Sr (ferromagnetic in r²SCAN, unlike the real metal; the moments lower that metal by about 8 meV per Sr atom), double hcp La, fcc Rh and O₂ molecules.", "Our list of phases has no other structure of this formula, so none was compared.", "Without a U, r²SCAN can turn an insulating oxide or halide with moments into a metal.", "r²SCAN can give a metal moments that are too large, or that the real one lacks, and can choose the wrong order."], "caution": "Some of these results are doubtful; see the notes after them.", "values": {"formation_energy_eV_per_atom": -2.257, "energy_above_hull_meV_per_atom": 0, "cohesive_energy_eV_per_atom": 5.73, "band_gap_eV": 0.0, "states_at_fermi_level_per_eV_per_atom": 0.35, "unenhanced_sommerfeld_coefficient_mJ_per_K2_per_mol_of_atoms": 0.83, "density_g_per_cm3": 7.4, "volume_Å3_per_atom": 12.43, "magnetic_order": "ferromagnetic", "kind_of_order_is_decided_in_this_method": false, "net_moment_μB_per_formula_unit": 0.94, "dimensions_of_bonding": 3, "is_polar": true, "nearest_neighbours_Å": {"Rh–O": 2.02, "La–O": 2.37, "Sr–O": 2.42}, "neighbours": {"Sr": "8 O at 2.42 to 2.79 Å [1 more O at 3.19 Å]", "La1, La2 and La3": "8 O at 2.37 to 2.77 Å [1 more O at 3.21 to 3.23 Å]", "Rh1 and Rh2": "6 O at 2.02 to 2.07 Å [RhO₆ octahedron]", "O1 and O2": "2 Rh at 2.02 to 2.03 Å (150 to 151° apart), 1 Sr at 2.42 to 2.51 Å and 1 La at 2.37 to 2.43 Å", "O3 and O4": "2 Rh at 2.04 Å (151° apart) and 2 La at 2.39 to 2.48 Å", "O5 and O6": "2 Rh at 2.05 Å (150 to 152° apart), 1 Sr at 2.44 to 2.72 Å and 2 La at 2.40 to 2.72 Å", "O7": "2 Rh at 2.06 and 2.07 Å (150° apart) and 3 La (1 at 2.40, 1 at 2.63 and 1 at 2.77 Å)", "O8": "2 Rh at 2.06 Å (150° apart), 2 La at 2.41 and 2.61 Å and 1 Sr at 2.79 Å"}, "shortest_distances_of_other_pairs_Å": {"Sr–Rh": 3.21, "La–Rh": 3.21, "Sr–La": 3.87, "La–La": 3.87, "Rh–Rh": 3.91}, "lowest_mixture_of_other_formulas": [{"formula": "LaRhO3", "space_group": "Pnma", "share_of_atoms": 0.75, "formation_energy_eV_per_atom": -2.389, "structure_is_from": "the Materials Project"}, {"formula": "SrRhO3", "space_group": "Cmcm", "share_of_atoms": 0.25, "formation_energy_eV_per_atom": -1.853, "structure_is_by_analogy": true}], "energy_above_that_mixture_meV_per_atom": -2}, "structure": {"cell": {"a": 5.529, "b": 7.868, "c": 5.715, "beta": 90}, "sites": [["Sr", "1a", 0.002, 0, -0.0019], ["La", "1a", 0.4745, 0, 0.4967], ["La", "1b", 0.502, 0.5, 0.6037], ["La", "1b", 0.9769, 0.5, 0.1054], ["Rh", "2c", 0.4887, 0.2486, 0.0513], ["Rh", "2c", 0.9902, 0.2484, 0.5531], ["O", "1a", 0.5731, 0, 0.0831], ["O", "1a", 0.8961, 0, 0.5712], ["O", "1b", 0.0776, 0.5, 0.5284], ["O", "1b", 0.4008, 0.5, 0.0269], ["O", "2c", 0.1899, 0.2085, 0.256], ["O", "2c", 0.2971, 0.2097, 0.7483], ["O", "2c", 0.691, 0.2979, 0.3467], ["O", "2c", 0.7853, 0.3001, 0.8451]], "relaxed_in": "r²SCAN", "before_relaxation": {"source": "a guess, made by putting other elements into another crystal's structure, and relaxing or resizing it with learned potentials", "space_group": "Pm", "cell": {"a": 5.581, "b": 7.883, "c": 5.646, "beta": 90.14}, "sites": [["Sr", "1a", 0, 0, 0], ["La", "1a", 0.4746, 0, 0.4961], ["La", "1b", 0.4998, 0.5, 0.6052], ["La", "1b", 0.9786, 0.5, 0.106], ["Rh", "2c", 0.4887, 0.2489, 0.0518], ["Rh", "2c", 0.9898, 0.2485, 0.5534], ["O", "1a", 0.5769, 0, 0.0767], ["O", "1a", 0.892, 0, 0.5656], ["O", "1b", 0.0803, 0.5, 0.5353], ["O", "1b", 0.3973, 0.5, 0.0371], ["O", "2c", 0.1907, 0.2062, 0.2554], ["O", "2c", 0.2971, 0.2103, 0.7463], ["O", "2c", 0.6932, 0.2993, 0.3467], ["O", "2c", 0.7819, 0.3036, 0.8439]]}}, "notes_on_the_results": {"notes": ["Through its 8 O, Sr shares faces with 2 Rh, edges with 4 La and 4 Rh, and corners with 6 La and 2 Rh. Through its 8 O, La1 shares faces with 2 Rh, edges with 2 Sr, 2 La and 4 Rh, and corners with 2 Sr, 4 La and 2 Rh. Through its 8 O, La2 shares faces with 2 Rh, edges with 4 La and 4 Rh, and corners with 4 Sr, 2 La and 2 Rh. Through its 8 O, La3 shares faces with 2 Rh, edges with 2 Sr, 2 La and 4 Rh, and corners with 6 La and 2 Rh. Through its 6 O, Rh1 shares faces with 2 La, edges with 2 Sr and 2 La, and corners with 2 La and 6 Rh (Rh–O–Rh 150 to 152°). Through its 6 O, Rh2 shares faces with 1 Sr and 1 La, edges with 4 La, and corners with 1 Sr, 1 La and 6 Rh (Rh–O–Rh 150 to 152°).", "The relaxed crystal is itself among the listed phases, one built by analogy with a form of SrPr₃Fe₄O₁₂.", "The magnetic order is undecided, since the lowest states are too close to rank with confidence.", "Its Fermi level lies about 0.3 eV below a gap of about 0.6 eV, with 1 hole between them for every 20 atoms."]}, "run_times": {"relaxation_and_ground_state": ["The learned potential PET-MAD, first guess at the structure, which DFT may not use (20 atoms): 10 s on 4 vCPUs (AMD EPYC).", "r²SCAN single point, 2 runs (20 atoms): 20 s (72 k-points, light settings) and 35 s (36 k-points, spin-polarised) on 4 vCPUs (AMD EPYC).", "r²SCAN single point, 10 runs: from 13 s (20 atoms, 72 k-points, spin-polarised, light settings) to 69 s (20 atoms, 350 k-points, spin-polarised) on 16 vCPUs (AMD EPYC), summing to 4.2 min.", "r²SCAN relaxation, 2 runs (20 atoms): 49 s (350 k-points, 5 steps) and 52 s (150 k-points, spin-polarised, 6 steps) on 16 vCPUs (AMD EPYC).", "r²SCAN single point with band energies, 2 runs (20 atoms, 350 k-points, spin-polarised): 69 s (bands at 25 k-points) and 2.2 min (bands at 272 k-points) on 16 vCPUs (AMD EPYC).", "Together these used 2.5 vCPU-hours."]}}